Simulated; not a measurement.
{"formula": "Fe14ZnAl", "space_group": "P4/mmm", "property": "electric field gradients and quadrupole couplings", "method": {"name": "r²SCAN", "program": "dft", "known_error": "In our tests on 74 crystals, none a known magnet or with a U, 83 quadrupole couplings lay typically 10% from the measured ones, but small ones can be far off, and in four salts with nearly degenerate d orbitals Fe's Mössbauer splittings were mostly 1.6 to 3 times too large."}, "notes": ["The gradients are for atoms at rest. Vzz is the tensor's principal value of largest size. A coupling is the size of eQVzz/h, for the isotope's tabulated quadrupole moment Q (Stone, IAEA, INDC(NDS)-0833, 2021). A site's number counts its element's sites in the structure's order.", "The gradients are those of the magnetic state, whose order, uneven filling of the orbitals or slight distortion can give a site a gradient or an asymmetry that the structure's symmetry forbids. Where it makes a site's atoms differ, the largest is given. An NQR line leaves out the hyperfine field of that order, which would split it.", "The remaining notes are on the crystal's structure and ground state.", "r²SCAN puts the magnetic metals Cr, Fe and Co too low in energy beside many of their compounds, so one that has been made can seem unstable, most of all where that element is among its competing phases.", "r²SCAN can give a metal moments that are too large, or that the real one lacks, and can choose the wrong order."], "caution": "Some of these results are doubtful; see the notes after them.", "structure": {"cell": {"a": 5.766, "c": 5.726}, "sites": [["Fe", "1a", 0, 0, 0], ["Fe", "1c", 0.5, 0.5, 0], ["Fe", "2e", 0, 0.5, 0.5], ["Fe", "2f", 0, 0.5, 0], ["Fe", "8r", 0.249, 0.249, 0.244], ["Zn", "1b", 0, 0, 0.5], ["Al", "1d", 0.5, 0.5, 0.5]], "relaxed_in": "r²SCAN", "starting_structure": "a calculated one from the Alexandria database"}, "values": {"sites": {"Fe1": {"Vzz_1e21_V_per_m2": 3.32, "asymmetry": 0.0}, "Fe2": {"Vzz_1e21_V_per_m2": 3.39, "asymmetry": 0.0}, "Fe3": {"Vzz_1e21_V_per_m2": -2.16, "asymmetry": 0.04}, "Fe4": {"Vzz_1e21_V_per_m2": -0.62, "asymmetry": 0.38}, "Fe5": {"Vzz_1e21_V_per_m2": 2.73, "asymmetry": 0.91}, "Zn": {"Vzz_1e21_V_per_m2": 0.47, "asymmetry": 0.0, "isotope": "67Zn", "quadrupole_coupling_size_MHz": 1.39, "highest_NQR_line_MHz": 0.416}, "Al": {"Vzz_1e21_V_per_m2": 0.2, "asymmetry": 0.0, "Vzz_axis": "along c", "isotope": "27Al", "quadrupole_coupling_size_MHz": 0.71, "highest_NQR_line_MHz": 0.213}}}, "ground_state": {"method": "r²SCAN", "program": "dft", "energy_above_hull_meV_per_atom": 13, "magnetic_order": "ferromagnetic"}, "notes_on_the_results": {"notes": ["By Löwdin's projections, Al's p orbital along the axis of Vzz holds 0.98 electrons, and the two across it 1.00 each on average. These counts move charge from anions to cations, so they compare only between sites with like neighbours, and to about 0.03 electron. In our tests an imbalance of under 0.2 electron followed the gradient poorly.", "At Fe1, Fe2, Fe3, Fe4, Fe5 and Zn, a coarser mesh of k-points may change the gradient by up to a quarter, or by 0.04 × 10²¹ V/m² where it is small.", "Where the asymmetry is near 1, Vzz's sign and axis say little."]}, "run_times": {"this_property": ["r²SCAN single point with electric field gradients, 2 runs (16 atoms, spin-polarised): 42 s (432 k-points) and 73 s (972 k-points) on 16 vCPUs (AMD EPYC).", "r²SCAN single point (16 atoms, 1,024 k-points, spin-polarised): 2.1 min on 16 vCPUs (AMD EPYC).", "Together these used 65 vCPU-minutes."]}}